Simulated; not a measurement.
{"formula": "Hf2Pt9Ga", "space_group": "P4/mmm", "property": "plasma frequency and Fermi velocity", "method": {"name": "r²SCAN", "program": "The DFT code and BoltzTraP2 26.3.1", "known_error": "In our tests on 28 metals, its plasma frequencies missed the measured ones by 13% in the median and were mostly too high, most of all in the magnets Fe and FeSn, at 1.7 and 2.6 times the measured."}, "notes": ["BoltzTraP2 interpolated the bands from 1734 irreducible k-points. The sums over the Fermi surface are at 300 K, without spin–orbit coupling. The plasma frequency is Drude's, unscreened. All electrons are taken to have one mean free path λ, which isn't calculated. Correlations that make electrons heavier are left out."], "structure": {"cell": {"a": 3.982, "c": 11.891}, "sites": [["Hf", "2g", 0, 0, 0.3289], ["Pt", "1c", 0.5, 0.5, 0], ["Pt", "2e", 0, 0.5, 0.5], ["Pt", "2h", 0.5, 0.5, 0.3315], ["Pt", "4i", 0, 0.5, 0.1639], ["Ga", "1a", 0, 0, 0]], "relaxed_in": "r²SCAN", "starting_structure": "a calculated one from the Alexandria database"}, "values": {"plasma_frequency_eV": 2.78, "rms_fermi_velocity_1e5_m_per_s": 3.71, "resistivity_times_mean_free_path_1e-16_ohm_m2": 26.5, "lowest_plasma_frequency_eV": 2.52, "highest_plasma_frequency_eV": 2.9, "resistivity_times_mean_free_path_along_best_axis_1e-16_ohm_m2": 24.3, "resistivity_times_mean_free_path_along_worst_axis_1e-16_ohm_m2": 32.5}, "ground_state": {"method": "r²SCAN", "program": "dft", "energy_above_hull_meV_per_atom": 0, "magnetic_order": "none"}, "notes_on_the_results": {"notes": ["The plasma frequency is 2.90 eV in the ab plane and 2.52 along c, with a root mean square of 2.78. On their own k-mesh, these sums have 0.34 states per eV and atom at the Fermi level.", "The resistivity times λ is 24.3 × 10⁻¹⁶ Ω m² in the ab plane and 32.5 along c, with a harmonic mean of 26.5."]}, "run_times": {"this_property": ["r²SCAN single point with band energies (12 atoms, 256 k-points, bands at 50 k-points): 22 s on 4 vCPUs (AMD EPYC).", "r²SCAN single point with band energies, 9 runs (12 atoms, 256 k-points): from 10 s (bands at 126 k-points) to 31 s (bands at 867 k-points) on 16 vCPUs (AMD EPYC), summing to 3.6 min.", "BoltzTraP2, band interpolation and Boltzmann transport, 5 runs (12 atoms, 9 bands): from 4 s (50 irreducible k-points) to 28 s (1,734 irreducible k-points) on 4 vCPUs (AMD EPYC), summing to 49 s.", "Together these used 62 vCPU-minutes."]}}